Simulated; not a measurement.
{"formula": "Ba4SbOTe", "space_group": "Cmcm", "property": "plasma frequency and Fermi velocity", "method": {"name": "r²SCAN+rVV10", "program": "The DFT code and BoltzTraP2 26.3.1", "known_error": "In our tests on 28 metals, its plasma frequencies missed the measured ones by 13% in the median and were mostly too high, most of all in the magnets Fe and FeSn, at 1.7 and 2.6 times the measured."}, "notes": ["BoltzTraP2 interpolated the bands from 528 irreducible k-points. The sums over the Fermi surface are at 300 K, without spin–orbit coupling. The plasma frequency is Drude's, unscreened. All electrons are taken to have one mean free path λ, which isn't calculated. Correlations that make electrons heavier are left out."], "values": {"plasma_frequency_eV": 2.02, "rms_fermi_velocity_1e5_m_per_s": 2.81, "resistivity_times_mean_free_path_1e-16_ohm_m2": 36.2, "lowest_plasma_frequency_eV": 1.42, "highest_plasma_frequency_eV": 2.34, "resistivity_times_mean_free_path_along_best_axis_1e-16_ohm_m2": 28.7, "resistivity_times_mean_free_path_along_worst_axis_1e-16_ohm_m2": 62.7}, "structure": {"cell": {"a": 7.323, "b": 18.718, "c": 7.272}, "sites": [["Ba", "4c", 0, 0.0679, 0.25], ["Ba", "4c", 0, 0.4158, 0.25], ["Ba", "8d", 0.25, 0.25, 0], ["Sb", "4c", 0, 0.8863, 0.25], ["O", "4c", 0, 0.2762, 0.25], ["Te", "4c", 0, 0.6114, 0.25]], "relaxed_in": "r²SCAN+rVV10", "starting_structure": "a calculated one from the Alexandria database"}, "ground_state": {"method": "r²SCAN+rVV10", "program": "dft", "energy_above_hull_meV_per_atom": 66, "magnetic_order": "none"}, "notes_on_the_results": {"notes": ["The plasma frequency is 2.34 eV along c, 2.18 along a and 1.42 along b, with a root mean square of 2.02. On their own k-mesh, these sums have 0.70 states per eV and atom at the Fermi level.", "The resistivity times λ is 28.7 × 10⁻¹⁶ Ω m² along c, 31.2 along a and 62.7 along b, with a harmonic mean of 36.2."]}, "run_times": {"this_property": ["r²SCAN+rVV10 single point with band energies, 7 runs (14 atoms, 120 k-points): from 13 s (bands at 36 k-points) to 49 s (bands at 320 k-points) on 16 vCPUs (AMD EPYC), summing to 4.0 min.", "BoltzTraP2, band interpolation and Boltzmann transport, 4 runs (14 atoms): from 2 s (8 bands, 36 irreducible k-points) to 3 s (9 bands, 528 irreducible k-points) on 4 vCPUs (Intel Xeon), summing to 9 s.", "Together these used 64 vCPU-minutes."]}}